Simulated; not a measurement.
{"formula": "Rb2MgNiF6", "space_group": "P4/mmm", "property": "band gap", "method": {"name": "HSE06, without phonons or spin–orbit coupling", "program": "dft", "known_error": "In our tests on 44 magnetic insulators of 3d metals, HSE06 missed the measured gap, mostly an edge of absorption, by 0.7 eV on average, and was usually too wide."}, "notes": ["Whether the gap is direct is judged in the zone of the magnetic cell, which is twice as large as the crystal's primitive cell and folds its bands.", "Excitations within a partly filled d shell can absorb light far below this gap.", "The remaining notes are on the crystal's structure and ground state.", "r²SCAN+U can choose the wrong magnetic order, or give one to a crystal that really has none."], "values": {"band_gap_eV": 6.51, "gap_type": "direct", "least_direct_gap_eV": 6.51, "sizes_of_the_largest_moments_within_atomic_spheres_μB": {"Ni": 1.77}}, "structure": {"cell": {"a": 5.749, "c": 4.072}, "sites": [["Rb", "2e", 0, 0.5, 0.5], ["Mg", "1a", 0, 0, 0], ["Ni", "1c", 0.5, 0.5, 0], ["F", "1b", 0, 0, 0.5], ["F", "1d", 0.5, 0.5, 0.5], ["F", "4j", 0.2486, 0.2486, 0]], "relaxed_in": "r²SCAN+U (U = 2.4 eV on Ni)", "starting_structure": "a calculated one, made by putting other elements into a structure from the Materials Project or the Crystallography Open Database and relaxing it with the learned potential PET-OMat"}, "ground_state": {"method": "r²SCAN+U", "program": "dft", "energy_above_hull_meV_per_atom": 1, "band_gap_eV": 5.37, "magnetic_order": "antiferromagnetic"}, "run_times": {"this_property": ["HSE06 single point with band energies (20 atoms, 3×3×3 k-mesh, bands at 5 k-points, spin-polarised): 30 s on 16 vCPUs (AMD EPYC)."]}}